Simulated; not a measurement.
{"formula": "YAgF4", "space_group": "P4/mmm", "property": "electric field gradients and quadrupole couplings", "method": {"name": "r²SCAN", "program": "dft", "known_error": "In our tests on 74 crystals, 83 quadrupole couplings of various elements lay typically 10% from the measured ones, and within 25% four times in five, though small ones can be far off."}, "notes": ["The gradients are for atoms at rest. Vzz is the tensor's principal value of largest size.", "The remaining notes are on the crystal's structure and ground state.", "r²SCAN puts Cu's and Ag's filled d levels too high, so such a compound's gap is typically 1 to 2 eV too narrow, and can close."], "caution": "The crystal's structure or ground state is in some doubt; see the notes after the results.", "values": {"sites": {"Ag": {"Vzz_1e21_V_per_m2": -3.67, "asymmetry": 0.0, "Vzz_axis": "along c"}, "Y": {"Vzz_1e21_V_per_m2": 2.92, "asymmetry": 0.0}, "F": {"Vzz_1e21_V_per_m2": -1.99, "asymmetry": 0.51}}}, "structure": {"cell": {"a": 3.817, "c": 5.851}, "sites": [["Ag", "1a", 0, 0, 0], ["Y", "1d", 0.5, 0.5, 0.5], ["F", "4i", 0, 0.5, 0.2852]], "relaxed_in": "r²SCAN", "starting_structure": "a calculated one, made by putting other elements into a structure from the Materials Project or the Crystallography Open Database and relaxing it with the learned potential PET-OMat"}, "ground_state": {"method": "r²SCAN", "program": "dft", "energy_above_hull_meV_per_atom": 43, "magnetic_order": "none"}, "notes_on_the_results": {"notes": ["By Löwdin's projections, Ag's d orbitals hold 9.98 electrons, and dxy + dx²−y² − (dxz + dyz)/2 − dz² is 0.00, with z along the axis of Vzz. These counts move charge from anions to cations, so they compare only between sites with like neighbours, and to about 0.03 electron. A positive imbalance makes Vzz more positive, but uneven p orbitals, which aren't counted, often outweigh it.", "The remaining notes are on the crystal's structure and ground state.", "The crystal lies 43 meV per atom above another structure of this formula, one built by analogy with a form of KGdF₄, in space group Pnma."]}, "run_times": {"this_property": ["r²SCAN single point with electric field gradients (6 atoms, 490 k-points): 5 s on 4 vCPUs (AMD EPYC).", "r²SCAN single point (6 atoms, 490 k-points): 7 s on 4 vCPUs (AMD EPYC).", "Together these used 48 vCPU-seconds."]}}